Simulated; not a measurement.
{"formula": "MnFe3Nb8O24", "space_group": "P1", "property": "a calculation that gave no result", "of": {"calculation": "the dielectric response"}, "method": {"name": "the dielectric response, for the crystal as relaxed in r²SCAN+U (U = 1.7 eV on Mn and 2.5 eV on Fe)", "program": "dft"}, "notes": ["Perturbation theory here doesn't take r²SCAN+U with spin. So this calculation moves atoms for the vibrations and the Born charges, and takes the electronic permittivity from HSE06, or failing that from PBEsol. It also repeats the whole in PBEsol, for comparison.", "The remaining notes are on the crystal's structure and ground state.", "The crystal's structure is within 0.1 Å of space group P2.", "In our tests on oxides, the gap in r²SCAN with a U missed measured ones by 0.5 eV on average, and was about as often too wide as too narrow.", "r²SCAN+U can choose the wrong magnetic order, or give one to a crystal that really has none.", "With a U, an order of the d orbitals can distort a crystal far more than it really does."], "caution": "The crystal's structure or ground state is in some doubt; see the notes after the results.", "structure": {"cell": {"a": 5.055, "b": 5.764, "c": 14.359, "alpha": 89.84, "beta": 89.79, "gamma": 89.89}, "sites": [["Mn", "1a", 0, 0, 0], ["Fe", "1a", 0.495, 0.1617, 0.5007], ["Fe", "1a", 0.5007, 0.6569, 0.0009], ["Fe", "1a", 0.9952, 0.4944, 0.5006], ["Nb", "1a", 0.0001, 0.0082, 0.6602], ["Nb", "1a", 0.4968, 0.6458, 0.3396], ["Nb", "1a", 0.4978, 0.1427, 0.8377], ["Nb", "1a", 0.499, 0.1465, 0.1622], ["Nb", "1a", 0.5008, 0.645, 0.6604], ["Nb", "1a", 0.9968, 0.0116, 0.3401], ["Nb", "1a", 0.9977, 0.5111, 0.162], ["Nb", "1a", 0.9988, 0.5084, 0.8378], ["O", "1a", 0.146, 0.2167, 0.4193], ["O", "1a", 0.1525, 0.7084, 0.0811], ["O", "1a", 0.1715, 0.1991, 0.7544], ["O", "1a", 0.1725, 0.7013, 0.7434], ["O", "1a", 0.1745, 0.7282, 0.4025], ["O", "1a", 0.1787, 0.2278, 0.0987], ["O", "1a", 0.3186, 0.4244, 0.9013], ["O", "1a", 0.3245, 0.9559, 0.2562], ["O", "1a", 0.325, 0.4565, 0.2452], ["O", "1a", 0.3251, 0.9329, 0.596], ["O", "1a", 0.3441, 0.449, 0.5806], ["O", "1a", 0.3521, 0.9367, 0.9185], ["O", "1a", 0.6463, 0.4402, 0.4193], ["O", "1a", 0.6498, 0.9455, 0.0818], ["O", "1a", 0.6716, 0.452, 0.7539], ["O", "1a", 0.6721, 0.9516, 0.7431], ["O", "1a", 0.6744, 0.9295, 0.4023], ["O", "1a", 0.6757, 0.4325, 0.0972], ["O", "1a", 0.8181, 0.2238, 0.9003], ["O", "1a", 0.8244, 0.7026, 0.2559], ["O", "1a", 0.8255, 0.7221, 0.596], ["O", "1a", 0.8257, 0.203, 0.2446], ["O", "1a", 0.8441, 0.2063, 0.5804], ["O", "1a", 0.8441, 0.7078, 0.9176]], "relaxed_in": "r²SCAN+U (U = 1.7 eV on Mn and 2.5 eV on Fe)", "starting_structure": "a calculated one from the Materials Project"}, "ground_state": {"method": "r²SCAN+U", "program": "dft", "energy_above_hull_meV_per_atom": 0, "magnetic_order": "ferrimagnetic", "kind_of_order_is_decided_in_this_method": false}, "notes_on_the_results": {"notes": ["It was stopped before it finished.", "The remaining notes are on the crystal's structure and ground state.", "The crystal's relaxation began in space group P2 with 36 atoms in the primitive cell, and didn't keep that symmetry.", "The magnetic order is undecided, since the lowest states are too close to rank with confidence.", "The gap depends on the order: in r²SCAN+U and on the same k-points, another state, with opposed spins and no net moment, has a gap that is 0.09 eV wider."]}, "run_times": {"this_calculation": ["r²SCAN+U finite-difference Γ-point phonons with their ground state, unfinished (36 atoms, 36 k-points, spin-polarised): 5.0 h on 16 vCPUs (Intel Xeon)."]}}